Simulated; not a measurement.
{"formula": "V3Cr2Au", "space_group": "P4/mmm", "property": "orbital make-up of the electronic states", "method": {"name": "r²SCAN, with Löwdin's projections of the states", "program": "our DFT code", "known_error": "In our tests on 61 crystals, our DFT code and VASP agreed within 0.05 eV on a centre and 1 point on a share nine times in ten, but another choice of orbitals often changes a share by 10 to 60% of itself, and typically moves a centre by 0.1 eV, or by 0.3 for an early metal's d and 0.7 for a metal's p."}, "notes": ["Our DFT code projects the states on free atoms' orbitals, made orthogonal by Löwdin's method, and our own script averages over energy, so counts and shares are approximate.", "A shell's centre is the mean energy of the middle 80% of its filled states, over all its element's atoms, and its marks are the means around their 10% and 90% points. Its count includes its share of the bonds, so a formally empty shell has one too.", "Energies are from the Fermi level, and states are counted down to −12 eV, or −17 for V 3d and Cr 3d. A shell may have gaps between its marks, so its centre is a mean and needn't be a level. Weight in a distant band can pull a mark far out, and the centre too.", "Densities of states are of both spins, and are converged to about 5%, except beside narrow peaks and in dips. Those at the Fermi level are averaged over about 0.1 eV, so beside a steep edge they take in its tail.", "The rest of the states lies in shells that aren't named, such as most elements' outer s, or in no orbital, as between the atoms. Most metals' empty p shells aren't projected on, so their neighbours' counts and shares take in part of that weight.", "These states are calculated without spin–orbit coupling, which would split Au 5d.", "The remaining notes are on the crystal's structure and ground state.", "r²SCAN puts the magnetic metals Cr, Fe and Co too low in energy beside many of their compounds, so one that has been made can seem unstable, most of all where that element is among its competing phases.", "r²SCAN can give a metal moments that are too large, or that the real one lacks, and can choose the wrong order.", "r²SCAN's large moments on V made several metals' volumes over 5% too large in our tests."], "values": {"filled_shells": {"V 3d": {"electrons_per_atom": 3.9, "centre_eV": -1.7, "lower_mark_eV": -3.9, "upper_mark_eV": -0.4}, "Cr 3d": {"electrons_per_atom": 5.2, "centre_eV": -1.82, "lower_mark_eV": -3.2, "upper_mark_eV": -0.8}, "Au 5d": {"electrons_per_atom": 9.6, "centre_eV": -5.54, "lower_mark_eV": -6.5, "upper_mark_eV": -3.5}}, "states_at_the_fermi_level_per_eV_per_atom": 0.79, "mean_states_per_eV_per_atom_in_ranges_from_the_fermi_level": {"−1.5 to 0 eV": 1.24, "−0.3 to 0 eV": 0.77, "0 to 0.3 eV": 0.78, "0 to 1.5 eV": 0.75}, "shares_at_the_fermi_level_percent": {"V 3d": 64, "Cr 3d": 15, "Au 5d": 3, "the rest": 18}, "states_at_the_fermi_level_per_eV_per_atom_of_its_element": {"V 3d": 1.01, "Cr 3d": 0.36, "Au 5d": 0.14}}, "structure": {"cell": {"a": 3.039, "c": 9.038}, "sites": [["V", "1a", 0, 0, 0], ["V", "2g", 0, 0, 0.3088], ["Cr", "2h", 0.5, 0.5, 0.1612], ["Au", "1d", 0.5, 0.5, 0.5]], "relaxed_in": "r²SCAN", "starting_structure": "a calculated one from the Alexandria database"}, "ground_state": {"method": "r²SCAN", "program": "our DFT code", "energy_above_hull_meV_per_atom": 86, "magnetic_order": "ferrimagnetic"}, "notes_on_the_results": {"notes": ["Within 1.5 eV of the Fermi level the density of states, per eV and atom and averaged over about 0.1 eV, is highest (1.73) at −1.40 eV. It stays above half of that from −2.58 to −0.38 eV, which reaches beyond those 1.5 eV. Within 1.5 eV of the Fermi level it is lowest (0.52) at +1.05 eV."]}, "run_times": {"this_property": ["Our DFT code, r²SCAN single point with density of states (6 atoms, 576 k-points, 3,872-point k-mesh for the density of states, spin-polarised): 32 s on 16 vCPUs (AMD EPYC)."]}}